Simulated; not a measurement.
{"material": "amorphous Mg₀.₅Si₀.₅O₀.₉₁N₀.₃₉ on GaN", "family": "amorphous insulators on GaN and silicon carbide", "design": {"channel": "GaN", "host": "Mg", "guest": "Si", "share": 0.5, "nitrogen": 0.3}, "what": "one periodic stack of amorphous Mg₀.₅Si₀.₅O₀.₉₁N₀.₃₉ and GaN(0001), with two interfaces", "formula": "Ga120Mg30H18N146O60Si30", "method": "Quenched from the melt with the learned potential PET-MAD, and partly relaxed in r²SCAN with the channel's inner planes held. The barriers use this stack's line-up, HSE06 edges for the channel, and dielectric-dependent PBE0 edges for the vibrating glass. The channel is two mirrored halves, whose backs are capped with hydrogen and face each other across a gap.", "check_against_measurements": {"summary": "Barriers for holes were compared with 18 photoemission values from three groups, mostly of simple oxides on GaN. A change of insulator within one group's values was 0.63 eV off, against 1.03 eV for predicting no change, but among the metal oxides alone it was hardly better than predicting no change. Barriers for electrons failed the same check (1.6 eV off, no better than no change), and oxynitrides, the interface's own dipole and the other properties are unchecked.", "properties": {"barrier for holes": {"bar": "missed, with an error in a change of 0.63 eV, where 0.5 was allowed and predicting no change gives 1.03", "least_change_taken_as_resolved": "0.65 eV"}}, "failed": {"barrier for electrons": "an error in a change of 1.63 eV, against a bar of 0.50 and 1.60 for predicting no change"}}, "known_limit": "Against 12 measured cases on GaN and SiC, ten of this method's conduction edges were within about 0.8 eV, as often high as low. MgO's was about 3 eV too low, and that of an oxide of Al and Ti 1.5 eV too high. So a change in the barrier for electrons between insulators was no better than predicting none.", "caveats": ["By our own rule, a cell is partly crystallised if its cations' strongest Bragg peak is over half a perfect crystal's. Glassy ones have 0.15 to 0.4 of it, and some lie between.", "The hybrid's gaps of these glasses can miss those of real films by about 2 eV either way. Silica's is 9.9 eV against a measured 8.9 (Afanas'ev and Stesmans, 2000), and MgO's barriers on GaN are 2.3 eV for holes and 0.1 for electrons, against a measured 1.2 and 2.8 (Supardan and colleagues, 2019)."], "why_null": "On GaN, this method put the conduction edge about 3 eV too low for MgO, and 1.5 eV too high for an oxide of Al and Ti, so it gives no barrier for electrons for insulators like those.", "against_photoemission": "This very pair wasn't compared. In the check's MgO on GaN, the insulator's conduction edge over the channel's valence edge is 2.91 eV below one group's measured value, and the barrier for holes is 1.12 eV above one group's measured value. In the check's SiO₂ on GaN, the barrier for holes is within 0.1 eV of the median of 2 series of measurements (whose values span 1.2 eV). Nitrogen moves the valence edge, and this design may miss by another amount.", "quench_ps": 13.8, "partly_crystallised": false, "strongest_bragg_peak_of_the_cations": 0.206, "barriers_ev": {"electrons": null, "holes": 0.636}, "r2scan_gap_at_one_k_point_ev": 1.564, "largest_force_left_ev_angstrom": 0.07, "structure_from_learned_potential": {"lattice_angstrom": [[9.567, 5.524, 0.0], [-9.567, 5.524, 0.0], [0.0, 0.0, 47.406]], "sites_fractional": [["Ga", 0.0089, 0.4923, 0.5892], ["Ga", 0.1528, 0.8195, 0.5952], ["Ga", 0.9971, 0.0102, 0.591], ["Ga", 0.1616, 0.3494, 0.5901], ["Ga", 0.3154, 0.6652, 0.5944], ["Ga", 0.33, 0.1567, 0.5939], ["Ga", 0.4986, 0.4962, 0.5847], ["Ga", 0.6615, 0.8346, 0.5923], ["Ga", 0.4727, 0.9648, 0.595], ["Ga", 0.6588, 0.3195, 0.5981], ["Ga", 0.8276, 0.659, 0.5935], ["Ga", 0.8238, 0.1648, 0.5874], ["N", 0.1582, 0.6702, 0.5758], ["N", 0.32, 0.9885, 0.5797], ["N", 0.1701, 0.1757, 0.5807], ["N", 0.3383, 0.5043, 0.5772], ["N", 0.4964, 0.822, 0.5767], ["N", 0.4978, 0.3269, 0.5802], ["N", 0.6663, 0.6663, 0.5794], ["N", 0.8273, 0.9965, 0.5778], ["N", 0.6463, 0.1505, 0.5804], ["N", 0.8298, 0.4889, 0.5814], ["N", 0.9939, 0.8357, 0.581], ["N", 0.9897, 0.3224, 0.5733], ["Ga", 0.1667, 0.6681, 0.5363], ["Ga", 0.3316, 0.9968, 0.5382], ["Ga", 0.168, 0.1685, 0.5379], ["Ga", 0.3329, 0.5019, 0.5362], ["Ga", 0.4995, 0.8325, 0.537], ["Ga", 0.5001, 0.3301, 0.5373], ["Ga", 0.6685, 0.6691, 0.5368], ["Ga", 0.8323, 0.9993, 0.5365], ["Ga", 0.6619, 0.164, 0.5384], ["Ga", 0.8326, 0.4974, 0.5387], ["Ga", 0.0008, 0.8336, 0.5383], ["Ga", 0.9992, 0.3326, 0.5343], ["N", 0.0, 0.5, 0.5236], ["N", 0.1667, 0.8333, 0.5236], ["N", 0.0, 0.0, 0.5236], ["N", 0.1667, 0.3333, 0.5236], ["N", 0.3333, 0.6667, 0.5236], ["N", 0.3333, 0.1667, 0.5236], ["N", 0.5, 0.5, 0.5236], ["N", 0.6667, 0.8333, 0.5236], ["N", 0.5, 0.0, 0.5236], ["N", 0.6667, 0.3333, 0.5236], ["N", 0.8333, 0.6667, 0.5236], ["N", 0.8333, 0.1667, 0.5236], ["Ga", 0.0, 0.5, 0.4823], ["Ga", 0.1667, 0.8333, 0.4823], ["Ga", 0.0, 0.0, 0.4823], ["Ga", 0.1667, 0.3333, 0.4823], ["Ga", 0.3333, 0.6667, 0.4823], ["Ga", 0.3333, 0.1667, 0.4823], ["Ga", 0.5, 0.5, 0.4823], ["Ga", 0.6667, 0.8333, 0.4823], ["Ga", 0.5, 0.0, 0.4823], ["Ga", 0.6667, 0.3333, 0.4823], ["Ga", 0.8333, 0.6667, 0.4823], ["Ga", 0.8333, 0.1667, 0.4823], ["N", 0.1667, 0.6667, 0.4688], ["N", 0.3333, 1.0, 0.4688], ["N", 0.1667, 0.1667, 0.4688], ["N", 0.3333, 0.5, 0.4688], ["N", 0.5, 0.8333, 0.4688], ["N", 0.5, 0.3333, 0.4688], ["N", 0.6667, 0.6667, 0.4688], ["N", 0.8333, 1.0, 0.4688], ["N", 0.6667, 0.1667, 0.4688], ["N", 0.8333, 0.5, 0.4688], ["N", 0.0, 0.8333, 0.4688], ["N", 1.0, 0.3333, 0.4688], ["Ga", 0.1667, 0.6667, 0.4275], ["Ga", 0.3333, 1.0, 0.4275], ["Ga", 0.1667, 0.1667, 0.4275], ["Ga", 0.3333, 0.5, 0.4275], ["Ga", 0.5, 0.8333, 0.4275], ["Ga", 0.5, 0.3333, 0.4275], ["Ga", 0.6667, 0.6667, 0.4275], ["Ga", 0.8333, 1.0, 0.4275], ["Ga", 0.6667, 0.1667, 0.4275], ["Ga", 0.8333, 0.5, 0.4275], ["Ga", 0.0, 0.8333, 0.4275], ["Ga", 1.0, 0.3333, 0.4275], ["N", 0.0, 0.5, 0.414], ["N", 0.1667, 0.8333, 0.414], ["N", 0.0, 0.0, 0.414], ["N", 0.1667, 0.3333, 0.414], ["N", 0.3333, 0.6667, 0.414], ["N", 0.3333, 0.1667, 0.414], ["N", 0.5, 0.5, 0.414], ["N", 0.6667, 0.8333, 0.414], ["N", 0.5, 0.0, 0.414], ["N", 0.6667, 0.3333, 0.414], ["N", 0.8333, 0.6667, 0.414], ["N", 0.8333, 0.1667, 0.414], ["Ga", 0.0, 0.5, 0.3727], ["Ga", 0.1667, 0.8333, 0.3727], ["Ga", 0.0, 0.0, 0.3727], ["Ga", 0.1667, 0.3333, 0.3727], ["Ga", 0.3333, 0.6667, 0.3727], ["Ga", 0.3333, 0.1667, 0.3727], ["Ga", 0.5, 0.5, 0.3727], ["Ga", 0.6667, 0.8333, 0.3727], ["Ga", 0.5, 0.0, 0.3727], ["Ga", 0.6667, 0.3333, 0.3727], ["Ga", 0.8333, 0.6667, 0.3727], ["Ga", 0.8333, 0.1667, 0.3727], ["N", 0.1667, 0.6667, 0.3592], ["N", 0.3333, 1.0, 0.3592], ["N", 0.1667, 0.1667, 0.3592], ["N", 0.3333, 0.5, 0.3592], ["N", 0.5, 0.8333, 0.3592], ["N", 0.5, 0.3333, 0.3592], ["N", 0.6667, 0.6667, 0.3592], ["N", 0.8333, 1.0, 0.3592], ["N", 0.6667, 0.1667, 0.3592], ["N", 0.8333, 0.5, 0.3592], ["N", 0.0, 0.8333, 0.3592], ["N", 1.0, 0.3333, 0.3592], ["H", 0.3333, 1.0, 0.3377], ["H", 0.1667, 0.1667, 0.3377], ["H", 0.3333, 0.5, 0.3377], ["H", 0.5, 0.8333, 0.3377], ["H", 0.6667, 0.6667, 0.3377], ["H", 0.6667, 0.1667, 0.3377], ["H", 0.8333, 0.5, 0.3377], ["H", 0.0, 0.8333, 0.3377], ["H", 1.0, 0.3333, 0.3377], ["Ga", 0.9982, 0.4902, 0.9994], ["Ga", 0.1706, 0.8285, 0.0012], ["Ga", 0.0061, 0.0005, 0.0055], ["Ga", 0.1705, 0.3307, 0.004], ["Ga", 0.3375, 0.6644, 0.0027], ["Ga", 0.3377, 0.1626, 0.001], ["Ga", 0.5024, 0.4934, 0.9989], ["Ga", 0.6735, 0.832, 0.9995], ["Ga", 0.4989, 0.9961, 0.9971], ["Ga", 0.671, 0.3411, 0.9973], ["Ga", 0.8411, 0.6676, 0.9989], ["Ga", 0.8376, 0.1625, 0.0016], ["N", 0.1656, 0.6573, 0.0139], ["N", 0.3363, 0.9948, 0.0141], ["N", 0.1733, 0.1673, 0.0157], ["N", 0.3398, 0.4982, 0.0136], ["N", 0.5073, 0.8334, 0.0131], ["N", 0.5045, 0.332, 0.0136], ["N", 0.6696, 0.6623, 0.0118], ["N", 0.8341, 0.9964, 0.0153], ["N", 0.6683, 0.1678, 0.0105], ["N", 0.839, 0.5022, 0.0132], ["N", 0.0056, 0.8304, 0.0148], ["N", 0.0023, 0.3291, 0.0151], ["Ga", 0.1656, 0.6649, 0.055], ["Ga", 0.334, 0.9992, 0.0548], ["Ga", 0.1683, 0.1671, 0.0562], ["Ga", 0.3352, 0.5003, 0.0553], ["Ga", 0.502, 0.8348, 0.0545], ["Ga", 0.5011, 0.3335, 0.0546], ["Ga", 0.6672, 0.666, 0.0541], ["Ga", 0.8323, 0.9995, 0.0558], ["Ga", 0.6658, 0.1672, 0.0534], ["Ga", 0.834, 0.5004, 0.0544], ["Ga", 0.0006, 0.8317, 0.0556], ["Ga", 0.9997, 0.3334, 0.0557], ["N", 0.0, 0.5, 0.0683], ["N", 0.1667, 0.8333, 0.0683], ["N", 0.0, 0.0, 0.0683], ["N", 0.1667, 0.3333, 0.0683], ["N", 0.3333, 0.6667, 0.0683], ["N", 0.3333, 0.1667, 0.0683], ["N", 0.5, 0.5, 0.0683], ["N", 0.6667, 0.8333, 0.0683], ["N", 0.5, 0.0, 0.0683], ["N", 0.6667, 0.3333, 0.0683], ["N", 0.8333, 0.6667, 0.0683], ["N", 0.8333, 0.1667, 0.0683], ["Ga", 0.0, 0.5, 0.1096], ["Ga", 0.1667, 0.8333, 0.1096], ["Ga", 0.0, 0.0, 0.1096], ["Ga", 0.1667, 0.3333, 0.1096], ["Ga", 0.3333, 0.6667, 0.1096], ["Ga", 0.3333, 0.1667, 0.1096], ["Ga", 0.5, 0.5, 0.1096], ["Ga", 0.6667, 0.8333, 0.1096], ["Ga", 0.5, 0.0, 0.1096], ["Ga", 0.6667, 0.3333, 0.1096], ["Ga", 0.8333, 0.6667, 0.1096], ["Ga", 0.8333, 0.1667, 0.1096], ["N", 0.1667, 0.6667, 0.1231], ["N", 0.3333, 1.0, 0.1231], ["N", 0.1667, 0.1667, 0.1231], ["N", 0.3333, 0.5, 0.1231], ["N", 0.5, 0.8333, 0.1231], ["N", 0.5, 0.3333, 0.1231], ["N", 0.6667, 0.6667, 0.1231], ["N", 0.8333, 1.0, 0.1231], ["N", 0.6667, 0.1667, 0.1231], ["N", 0.8333, 0.5, 0.1231], ["N", 0.0, 0.8333, 0.1231], ["N", 1.0, 0.3333, 0.1231], ["Ga", 0.1667, 0.6667, 0.1644], ["Ga", 0.3333, 1.0, 0.1644], ["Ga", 0.1667, 0.1667, 0.1644], ["Ga", 0.3333, 0.5, 0.1644], ["Ga", 0.5, 0.8333, 0.1644], ["Ga", 0.5, 0.3333, 0.1644], ["Ga", 0.6667, 0.6667, 0.1644], ["Ga", 0.8333, 1.0, 0.1644], ["Ga", 0.6667, 0.1667, 0.1644], ["Ga", 0.8333, 0.5, 0.1644], ["Ga", 0.0, 0.8333, 0.1644], ["Ga", 1.0, 0.3333, 0.1644], ["N", 0.0, 0.5, 0.1779], ["N", 0.1667, 0.8333, 0.1779], ["N", 0.0, 0.0, 0.1779], ["N", 0.1667, 0.3333, 0.1779], ["N", 0.3333, 0.6667, 0.1779], ["N", 0.3333, 0.1667, 0.1779], ["N", 0.5, 0.5, 0.1779], ["N", 0.6667, 0.8333, 0.1779], ["N", 0.5, 0.0, 0.1779], ["N", 0.6667, 0.3333, 0.1779], ["N", 0.8333, 0.6667, 0.1779], ["N", 0.8333, 0.1667, 0.1779], ["Ga", 0.0, 0.5, 0.2191], ["Ga", 0.1667, 0.8333, 0.2191], ["Ga", 0.0, 0.0, 0.2191], ["Ga", 0.1667, 0.3333, 0.2191], ["Ga", 0.3333, 0.6667, 0.2191], ["Ga", 0.3333, 0.1667, 0.2191], ["Ga", 0.5, 0.5, 0.2191], ["Ga", 0.6667, 0.8333, 0.2191], ["Ga", 0.5, 0.0, 0.2191], ["Ga", 0.6667, 0.3333, 0.2191], ["Ga", 0.8333, 0.6667, 0.2191], ["Ga", 0.8333, 0.1667, 0.2191], ["N", 0.1667, 0.6667, 0.2326], ["N", 0.3333, 1.0, 0.2326], ["N", 0.1667, 0.1667, 0.2326], ["N", 0.3333, 0.5, 0.2326], ["N", 0.5, 0.8333, 0.2326], ["N", 0.5, 0.3333, 0.2326], ["N", 0.6667, 0.6667, 0.2326], ["N", 0.8333, 1.0, 0.2326], ["N", 0.6667, 0.1667, 0.2326], ["N", 0.8333, 0.5, 0.2326], ["N", 0.0, 0.8333, 0.2326], ["N", 1.0, 0.3333, 0.2326], ["H", 0.3333, 1.0, 0.2542], ["H", 0.1667, 0.1667, 0.2542], ["H", 0.3333, 0.5, 0.2542], ["H", 0.5, 0.8333, 0.2542], ["H", 0.6667, 0.6667, 0.2542], ["H", 0.6667, 0.1667, 0.2542], ["H", 0.8333, 0.5, 0.2542], ["H", 0.0, 0.8333, 0.2542], ["H", 1.0, 0.3333, 0.2542], ["O", 0.1421, 0.0001, 0.788], ["O", 0.399, 0.6106, 0.9041], ["Si", 0.5849, 0.4398, 0.9372], ["Si", 0.0608, 0.3506, 0.7721], ["O", 0.8427, 0.5295, 0.8544], ["Mg", 0.2669, 0.5584, 0.7053], ["O", 0.0075, 0.0026, 0.9668], ["Mg", 0.0386, 0.7007, 0.7151], ["O", 0.0821, 0.5306, 0.715], ["O", 0.962, 0.4792, 0.653], ["Mg", 0.6089, 0.2434, 0.8911], ["O", 0.4056, 0.2851, 0.6715], ["Mg", 0.0749, 0.2428, 0.8376], ["Si", 0.7075, 0.9222, 0.6644], ["O", 0.8869, 0.7288, 0.9605], ["N", 0.372, 0.4406, 0.712], ["O", 0.1923, 0.0439, 0.9159], ["Mg", 0.9909, 0.8854, 0.6509], ["O", 0.1875, 0.7951, 0.9626], ["O", 0.0441, 0.3013, 0.9179], ["O", 0.6223, 0.9096, 0.906], ["N", 0.6963, 0.4113, 0.9592], ["O", 0.8874, 0.5016, 0.9133], ["N", 0.5674, 0.5778, 0.6667], ["Si", 0.544, 0.9604, 0.8843], ["Si", 0.3353, 0.807, 0.95], ["Mg", 0.7546, 0.5836, 0.7237], ["Mg", 0.5152, 0.556, 0.7475], ["Mg", 0.827, 0.6269, 0.889], ["Mg", 0.294, 0.0118, 0.7546], ["O", 0.7929, 0.8326, 0.6699], ["Si", 0.8765, 0.8681, 0.9514], ["Si", 0.1629, 0.708, 0.7897], ["Si", 0.461, 0.9492, 0.6908], ["N", 0.3317, 0.8425, 0.7764], ["Si", 0.019, 0.8753, 0.7683], ["N", 0.6363, 0.9224, 0.7561], ["Mg", 0.2375, 0.2111, 0.7885], ["Mg", 0.1667, 0.1502, 0.9461], ["Si", 0.8798, 0.8907, 0.8528], ["N", 0.8264, 0.0906, 0.6709], ["N", 0.9318, 0.3055, 0.851], ["N", 0.8268, 0.6563, 0.6332], ["N", 0.2239, 0.3876, 0.7584], ["N", 0.145, 0.5388, 0.7818], ["Si", 0.6067, 0.3545, 0.7807], ["Si", 0.0523, 0.9261, 0.9013], ["O", 0.3762, 0.6759, 0.7422], ["O", 0.4826, 0.4758, 0.9583], ["N", 0.3755, 0.8163, 0.6249], ["Mg", 0.395, 0.2064, 0.8378], ["Si", 0.2994, 0.5596, 0.7693], ["N", 0.8758, 0.0343, 0.8422], ["Mg", 0.7774, 0.6776, 0.7989], ["Si", 0.1183, 0.4668, 0.6489], ["Mg", 0.4463, 0.4616, 0.8148], ["N", 0.1108, 0.1845, 0.7161], ["O", 0.6105, 0.2412, 0.7586], ["O", 0.9934, 0.0503, 0.6308], ["O", 0.881, 0.5304, 0.7376], ["Mg", 0.0306, 0.6753, 0.9356], ["O", 0.4142, 0.812, 0.869], ["Mg", 0.1955, 0.2063, 0.674], ["Mg", 0.7233, 0.1531, 0.7702], ["O", 0.1601, 0.3309, 0.9636], ["Mg", 0.7883, 0.2757, 0.659], ["O", 0.5812, 0.3165, 0.8556], ["O", 0.2786, 0.7557, 0.9177], ["N", 0.1021, 0.7574, 0.6387], ["O", 0.5077, 0.118, 0.6823], ["Si", 0.9433, 0.6224, 0.652], ["Mg", 0.9795, 0.3841, 0.8908], ["Si", 0.815, 0.3909, 0.9395], ["O", 0.746, 0.241, 0.9224], ["O", 0.6389, 0.5483, 0.8274], ["N", 0.967, 0.4352, 0.9598], ["O", 0.8702, 0.2163, 0.6246], ["N", 0.855, 0.8605, 0.7731], ["N", 0.1525, 0.72, 0.8245], ["Si", 0.6984, 0.4446, 0.8369], ["O", 0.1571, 0.564, 0.8778], ["Mg", 0.8654, 0.0216, 0.799], ["Mg", 0.4665, 0.7061, 0.6524], ["N", 0.8778, 0.6513, 0.6836], ["Si", 0.7441, 0.665, 0.6638], ["Si", 0.2546, 0.7648, 0.6511], ["O", 0.4373, 0.5867, 0.7866], ["Mg", 0.1187, 0.8911, 0.8301], ["O", 0.9137, 0.9148, 0.9188], ["N", 0.1507, 0.4888, 0.6142], ["O", 0.8727, 0.9721, 0.7223], ["Si", 0.476, 0.2023, 0.6529], ["Si", 0.4909, 0.4396, 0.6886], ["Mg", 0.3377, 0.5126, 0.9415], ["O", 0.7245, 0.389, 0.8059], ["O", 0.2718, 0.2951, 0.8293], ["O", 0.6526, 0.0713, 0.8608], ["O", 0.8123, 0.3057, 0.7035], ["N", 0.476, 0.9651, 0.9573], ["N", 0.0927, 0.308, 0.6597], ["O", 0.0298, 0.7331, 0.777], ["O", 0.3417, 0.669, 0.963], ["O", 0.021, 0.7683, 0.9022], ["Mg", 0.62, 0.725, 0.9016], ["Si", 0.8015, 0.141, 0.8415], ["O", 0.7487, 0.1152, 0.8083], ["Si", 0.0401, 0.0073, 0.714], ["O", 0.3207, 0.2084, 0.7484], ["O", 0.505, 0.3003, 0.9179], ["O", 0.7259, 0.8524, 0.9605], ["N", 0.25, 0.6127, 0.6649], ["Mg", 0.3512, 0.868, 0.8314], ["N", 0.6325, 0.2887, 0.6379], ["Si", 0.2587, 0.2975, 0.7322], ["Si", 0.9258, 0.4202, 0.7271], ["O", 0.3272, 0.1609, 0.9636], ["O", 0.4575, 0.2938, 0.7977], ["N", 0.5548, 0.875, 0.6818], ["O", 0.3152, 0.0146, 0.8385], ["O", 0.6632, 0.5765, 0.9163], ["O", 0.7651, 0.7695, 0.873], ["O", 0.6444, 0.5065, 0.7673], ["O", 0.4795, 0.0462, 0.899], ["Mg", 0.6808, 0.0418, 0.9387], ["O", 0.0865, 0.9998, 0.6818], ["O", 0.0394, 0.9618, 0.8684], ["O", 0.6518, 0.8556, 0.6318], ["Si", 0.3059, 0.675, 0.8909], ["O", 0.3404, 0.1151, 0.6326], ["O", 0.9117, 0.8154, 0.8264], ["O", 0.8707, 0.1598, 0.9624], ["Mg", 0.3898, 0.0961, 0.931], ["Mg", 0.0236, 0.5348, 0.8431], ["Si", 0.4566, 0.8519, 0.7522], ["Si", 0.75, 0.8632, 0.7453], ["Si", 0.0062, 0.3061, 0.9501], ["O", 0.0367, 0.2247, 0.7943], ["O", 0.298, 0.8634, 0.6801], ["O", 0.4399, 0.9526, 0.7263], ["N", 0.9213, 0.2961, 0.7505], ["Mg", 0.6172, 0.257, 0.7159], ["N", 0.0803, 0.9023, 0.7342], ["Mg", 0.912, 0.1711, 0.7103], ["O", 0.677, 0.7093, 0.7309], ["O", 0.6003, 0.4174, 0.708], ["Si", 0.9518, 0.1636, 0.6457]]}, "structure_after_r2scan": {"lattice_angstrom": [[9.567, 5.524, 0.0], [-9.567, 5.524, 0.0], [0.0, 0.0, 47.406]], "sites_fractional": [["Ga", 0.0087, 0.4939, 0.5893], ["Ga", 0.1531, 0.8227, 0.5953], ["Ga", 0.997, 0.013, 0.5912], ["Ga", 0.1617, 0.3517, 0.5901], ["Ga", 0.3144, 0.6676, 0.5945], ["Ga", 0.3307, 0.1591, 0.5935], ["Ga", 0.4989, 0.4988, 0.585], ["Ga", 0.6611, 0.8371, 0.5923], ["Ga", 0.4729, 0.9674, 0.5948], ["Ga", 0.659, 0.3225, 0.5978], ["Ga", 0.8281, 0.662, 0.5936], ["Ga", 0.8238, 0.1669, 0.5877], ["N", 0.1574, 0.6723, 0.5759], ["N", 0.3199, 0.9904, 0.5793], ["N", 0.1704, 0.1778, 0.5806], ["N", 0.3383, 0.5064, 0.5773], ["N", 0.4962, 0.8237, 0.5766], ["N", 0.498, 0.3293, 0.5799], ["N", 0.6666, 0.6687, 0.5793], ["N", 0.8274, 0.9991, 0.5778], ["N", 0.6465, 0.1526, 0.5804], ["N", 0.8306, 0.4919, 0.5813], ["N", 0.9941, 0.8386, 0.5808], ["N", 0.9898, 0.3241, 0.5732], ["Ga", 0.1667, 0.6686, 0.5364], ["Ga", 0.3315, 0.9971, 0.5382], ["Ga", 0.1681, 0.169, 0.538], ["Ga", 0.3331, 0.5022, 0.5364], ["Ga", 0.4996, 0.8327, 0.537], ["Ga", 0.5002, 0.3306, 0.5374], ["Ga", 0.6686, 0.6695, 0.537], ["Ga", 0.8323, 0.9997, 0.5367], ["Ga", 0.6617, 0.164, 0.5385], ["Ga", 0.8329, 0.4977, 0.5388], ["Ga", 0.001, 0.8341, 0.5384], ["Ga", 0.9991, 0.3327, 0.5344], ["N", 0.0, 0.5, 0.5236], ["N", 0.1667, 0.8333, 0.5236], ["N", 0.0, 0.0, 0.5236], ["N", 0.1667, 0.3333, 0.5236], ["N", 0.3333, 0.6667, 0.5236], ["N", 0.3333, 0.1667, 0.5236], ["N", 0.5, 0.5, 0.5236], ["N", 0.6667, 0.8333, 0.5236], ["N", 0.5, 0.0, 0.5236], ["N", 0.6667, 0.3333, 0.5236], ["N", 0.8333, 0.6667, 0.5236], ["N", 0.8333, 0.1667, 0.5236], ["Ga", 0.0, 0.5, 0.4823], ["Ga", 0.1667, 0.8333, 0.4823], ["Ga", 0.0, 0.0, 0.4823], ["Ga", 0.1667, 0.3333, 0.4823], ["Ga", 0.3333, 0.6667, 0.4823], ["Ga", 0.3333, 0.1667, 0.4823], ["Ga", 0.5, 0.5, 0.4823], ["Ga", 0.6667, 0.8333, 0.4823], ["Ga", 0.5, 0.0, 0.4823], ["Ga", 0.6667, 0.3333, 0.4823], ["Ga", 0.8333, 0.6667, 0.4823], ["Ga", 0.8333, 0.1667, 0.4823], ["N", 0.1667, 0.6667, 0.4688], ["N", 0.3333, 1.0, 0.4688], ["N", 0.1667, 0.1667, 0.4688], ["N", 0.3333, 0.5, 0.4688], ["N", 0.5, 0.8333, 0.4688], ["N", 0.5, 0.3333, 0.4688], ["N", 0.6667, 0.6667, 0.4688], ["N", 0.8333, 1.0, 0.4688], ["N", 0.6667, 0.1667, 0.4688], ["N", 0.8333, 0.5, 0.4688], ["N", 0.0, 0.8333, 0.4688], ["N", 1.0, 0.3333, 0.4688], ["Ga", 0.1667, 0.6667, 0.4275], ["Ga", 0.3333, 1.0, 0.4275], ["Ga", 0.1667, 0.1667, 0.4275], ["Ga", 0.3333, 0.5, 0.4275], ["Ga", 0.5, 0.8333, 0.4275], ["Ga", 0.5, 0.3333, 0.4275], ["Ga", 0.6667, 0.6667, 0.4275], ["Ga", 0.8333, 1.0, 0.4275], ["Ga", 0.6667, 0.1667, 0.4275], ["Ga", 0.8333, 0.5, 0.4275], ["Ga", 0.0, 0.8333, 0.4275], ["Ga", 1.0, 0.3333, 0.4275], ["N", 0.0, 0.5, 0.414], ["N", 0.1667, 0.8333, 0.414], ["N", 0.0, 0.0, 0.414], ["N", 0.1667, 0.3333, 0.414], ["N", 0.3333, 0.6667, 0.414], ["N", 0.3333, 0.1667, 0.414], ["N", 0.5, 0.5, 0.414], ["N", 0.6667, 0.8333, 0.414], ["N", 0.5, 0.0, 0.414], ["N", 0.6667, 0.3333, 0.414], ["N", 0.8333, 0.6667, 0.414], ["N", 0.8333, 0.1667, 0.414], ["Ga", 0.0, 0.5, 0.3727], ["Ga", 0.1667, 0.8333, 0.3727], ["Ga", 0.0, 0.0, 0.3727], ["Ga", 0.1667, 0.3333, 0.3727], ["Ga", 0.3333, 0.6667, 0.3727], ["Ga", 0.3333, 0.1667, 0.3727], ["Ga", 0.5, 0.5, 0.3727], ["Ga", 0.6667, 0.8333, 0.3727], ["Ga", 0.5, 0.0, 0.3727], ["Ga", 0.6667, 0.3333, 0.3727], ["Ga", 0.8333, 0.6667, 0.3727], ["Ga", 0.8333, 0.1667, 0.3727], ["N", 0.1667, 0.6667, 0.3592], ["N", 0.3333, 1.0, 0.3592], ["N", 0.1667, 0.1667, 0.3592], ["N", 0.3333, 0.5, 0.3592], ["N", 0.5, 0.8333, 0.3592], ["N", 0.5, 0.3333, 0.3592], ["N", 0.6667, 0.6667, 0.3592], ["N", 0.8333, 1.0, 0.3592], ["N", 0.6667, 0.1667, 0.3592], ["N", 0.8333, 0.5, 0.3592], ["N", 0.0, 0.8333, 0.3592], ["N", 1.0, 0.3333, 0.3592], ["H", 0.3333, 1.0, 0.3377], ["H", 0.1667, 0.1667, 0.3377], ["H", 0.3333, 0.5, 0.3377], ["H", 0.5, 0.8333, 0.3377], ["H", 0.6667, 0.6667, 0.3377], ["H", 0.6667, 0.1667, 0.3377], ["H", 0.8333, 0.5, 0.3377], ["H", 0.0, 0.8333, 0.3377], ["H", 1.0, 0.3333, 0.3377], ["Ga", 0.9985, 0.4949, 0.9992], ["Ga", 0.171, 0.8331, 0.0013], ["Ga", 0.0067, 0.0043, 0.0052], ["Ga", 0.1702, 0.3347, 0.0035], ["Ga", 0.3379, 0.6692, 0.0023], ["Ga", 0.3378, 0.1665, 0.0006], ["Ga", 0.5024, 0.4979, 0.9986], ["Ga", 0.6742, 0.8355, 0.999], ["Ga", 0.5002, 0.0011, 0.9969], ["Ga", 0.6716, 0.3472, 0.9969], ["Ga", 0.8417, 0.6714, 0.998], ["Ga", 0.8376, 0.166, 0.0011], ["N", 0.1665, 0.6618, 0.0138], ["N", 0.337, 0.9993, 0.014], ["N", 0.1735, 0.1715, 0.0154], ["N", 0.3396, 0.5024, 0.0134], ["N", 0.5083, 0.8371, 0.013], ["N", 0.5046, 0.3362, 0.0134], ["N", 0.6707, 0.6658, 0.0116], ["N", 0.8346, 0.0003, 0.015], ["N", 0.6693, 0.1728, 0.0105], ["N", 0.8398, 0.5065, 0.0132], ["N", 0.0058, 0.8342, 0.0145], ["N", 0.0022, 0.3328, 0.0148], ["Ga", 0.1656, 0.6653, 0.0549], ["Ga", 0.3342, 0.9999, 0.0547], ["Ga", 0.1684, 0.1676, 0.056], ["Ga", 0.3352, 0.5007, 0.055], ["Ga", 0.5022, 0.8353, 0.0543], ["Ga", 0.5013, 0.334, 0.0543], ["Ga", 0.6675, 0.6665, 0.0538], ["Ga", 0.8323, 0.9999, 0.0556], ["Ga", 0.666, 0.1678, 0.0533], ["Ga", 0.8341, 0.501, 0.0542], ["Ga", 0.0004, 0.8319, 0.0553], ["Ga", 0.9997, 0.3336, 0.0554], ["N", 0.0, 0.5, 0.0683], ["N", 0.1667, 0.8333, 0.0683], ["N", 0.0, 0.0, 0.0683], ["N", 0.1667, 0.3333, 0.0683], ["N", 0.3333, 0.6667, 0.0683], ["N", 0.3333, 0.1667, 0.0683], ["N", 0.5, 0.5, 0.0683], ["N", 0.6667, 0.8333, 0.0683], ["N", 0.5, 0.0, 0.0683], ["N", 0.6667, 0.3333, 0.0683], ["N", 0.8333, 0.6667, 0.0683], ["N", 0.8333, 0.1667, 0.0683], ["Ga", 0.0, 0.5, 0.1096], ["Ga", 0.1667, 0.8333, 0.1096], ["Ga", 0.0, 0.0, 0.1096], ["Ga", 0.1667, 0.3333, 0.1096], ["Ga", 0.3333, 0.6667, 0.1096], ["Ga", 0.3333, 0.1667, 0.1096], ["Ga", 0.5, 0.5, 0.1096], ["Ga", 0.6667, 0.8333, 0.1096], ["Ga", 0.5, 0.0, 0.1096], ["Ga", 0.6667, 0.3333, 0.1096], ["Ga", 0.8333, 0.6667, 0.1096], ["Ga", 0.8333, 0.1667, 0.1096], ["N", 0.1667, 0.6667, 0.1231], ["N", 0.3333, 1.0, 0.1231], ["N", 0.1667, 0.1667, 0.1231], ["N", 0.3333, 0.5, 0.1231], ["N", 0.5, 0.8333, 0.1231], ["N", 0.5, 0.3333, 0.1231], ["N", 0.6667, 0.6667, 0.1231], ["N", 0.8333, 1.0, 0.1231], ["N", 0.6667, 0.1667, 0.1231], ["N", 0.8333, 0.5, 0.1231], ["N", 0.0, 0.8333, 0.1231], ["N", 1.0, 0.3333, 0.1231], ["Ga", 0.1667, 0.6667, 0.1644], ["Ga", 0.3333, 1.0, 0.1644], ["Ga", 0.1667, 0.1667, 0.1644], ["Ga", 0.3333, 0.5, 0.1644], ["Ga", 0.5, 0.8333, 0.1644], ["Ga", 0.5, 0.3333, 0.1644], ["Ga", 0.6667, 0.6667, 0.1644], ["Ga", 0.8333, 1.0, 0.1644], ["Ga", 0.6667, 0.1667, 0.1644], ["Ga", 0.8333, 0.5, 0.1644], ["Ga", 0.0, 0.8333, 0.1644], ["Ga", 1.0, 0.3333, 0.1644], ["N", 0.0, 0.5, 0.1779], ["N", 0.1667, 0.8333, 0.1779], ["N", 0.0, 0.0, 0.1779], ["N", 0.1667, 0.3333, 0.1779], ["N", 0.3333, 0.6667, 0.1779], ["N", 0.3333, 0.1667, 0.1779], ["N", 0.5, 0.5, 0.1779], ["N", 0.6667, 0.8333, 0.1779], ["N", 0.5, 0.0, 0.1779], ["N", 0.6667, 0.3333, 0.1779], ["N", 0.8333, 0.6667, 0.1779], ["N", 0.8333, 0.1667, 0.1779], ["Ga", 0.0, 0.5, 0.2191], ["Ga", 0.1667, 0.8333, 0.2191], ["Ga", 0.0, 0.0, 0.2191], ["Ga", 0.1667, 0.3333, 0.2191], ["Ga", 0.3333, 0.6667, 0.2191], ["Ga", 0.3333, 0.1667, 0.2191], ["Ga", 0.5, 0.5, 0.2191], ["Ga", 0.6667, 0.8333, 0.2191], ["Ga", 0.5, 0.0, 0.2191], ["Ga", 0.6667, 0.3333, 0.2191], ["Ga", 0.8333, 0.6667, 0.2191], ["Ga", 0.8333, 0.1667, 0.2191], ["N", 0.1667, 0.6667, 0.2326], ["N", 0.3333, 1.0, 0.2326], ["N", 0.1667, 0.1667, 0.2326], ["N", 0.3333, 0.5, 0.2326], ["N", 0.5, 0.8333, 0.2326], ["N", 0.5, 0.3333, 0.2326], ["N", 0.6667, 0.6667, 0.2326], ["N", 0.8333, 1.0, 0.2326], ["N", 0.6667, 0.1667, 0.2326], ["N", 0.8333, 0.5, 0.2326], ["N", 0.0, 0.8333, 0.2326], ["N", 1.0, 0.3333, 0.2326], ["H", 0.3333, 1.0, 0.2542], ["H", 0.1667, 0.1667, 0.2542], ["H", 0.3333, 0.5, 0.2542], ["H", 0.5, 0.8333, 0.2542], ["H", 0.6667, 0.6667, 0.2542], ["H", 0.6667, 0.1667, 0.2542], ["H", 0.8333, 0.5, 0.2542], ["H", 0.0, 0.8333, 0.2542], ["H", 1.0, 0.3333, 0.2542], ["O", 0.1372, 0.0095, 0.788], ["O", 0.3997, 0.6247, 0.904], ["Si", 0.5859, 0.4533, 0.9372], ["Si", 0.0598, 0.3624, 0.7719], ["O", 0.8376, 0.5416, 0.8545], ["Mg", 0.2599, 0.5642, 0.7057], ["O", 0.0077, 0.0116, 0.9666], ["Mg", 0.0301, 0.7072, 0.7168], ["O", 0.0767, 0.5412, 0.7151], ["O", 0.961, 0.4869, 0.6526], ["Mg", 0.6097, 0.26, 0.8907], ["O", 0.404, 0.2927, 0.6703], ["Mg", 0.0707, 0.2523, 0.8375], ["Si", 0.7065, 0.9299, 0.6642], ["O", 0.8928, 0.7387, 0.96], ["N", 0.3676, 0.4462, 0.7109], ["O", 0.1932, 0.0612, 0.9146], ["Mg", 0.9914, 0.895, 0.6518], ["O", 0.1901, 0.8064, 0.9626], ["O", 0.0421, 0.3106, 0.9175], ["O", 0.6235, 0.9247, 0.9054], ["N", 0.6981, 0.4255, 0.9592], ["O", 0.8914, 0.5206, 0.9135], ["N", 0.5654, 0.5845, 0.6659], ["Si", 0.5438, 0.974, 0.8837], ["Si", 0.3371, 0.8172, 0.9501], ["Mg", 0.7457, 0.5894, 0.725], ["Mg", 0.5068, 0.5684, 0.747], ["Mg", 0.8279, 0.6429, 0.8888], ["Mg", 0.2887, 0.0206, 0.7546], ["O", 0.7911, 0.8395, 0.6695], ["Si", 0.8784, 0.8756, 0.9511], ["Si", 0.1593, 0.7188, 0.7895], ["Si", 0.4606, 0.9586, 0.6905], ["N", 0.3252, 0.8517, 0.775], ["Si", 0.0142, 0.8843, 0.7684], ["N", 0.6329, 0.9329, 0.7555], ["Mg", 0.2338, 0.221, 0.7889], ["Mg", 0.1661, 0.1603, 0.9459], ["Si", 0.8769, 0.9045, 0.8524], ["N", 0.8253, 0.0978, 0.6707], ["N", 0.9278, 0.3174, 0.8505], ["N", 0.8261, 0.6623, 0.6331], ["N", 0.2236, 0.4029, 0.7578], ["N", 0.1405, 0.5498, 0.7814], ["Si", 0.6015, 0.3664, 0.7806], ["Si", 0.0532, 0.9418, 0.9002], ["O", 0.3748, 0.6855, 0.742], ["O", 0.4812, 0.4853, 0.9583], ["N", 0.3733, 0.8199, 0.6242], ["Mg", 0.3899, 0.2174, 0.838], ["Si", 0.2964, 0.5731, 0.7697], ["N", 0.8711, 0.0456, 0.8413], ["Mg", 0.7701, 0.6892, 0.7991], ["Si", 0.117, 0.4741, 0.6491], ["Mg", 0.4392, 0.4736, 0.8156], ["N", 0.106, 0.1944, 0.7171], ["O", 0.6063, 0.2527, 0.7588], ["O", 0.993, 0.0582, 0.6305], ["O", 0.8723, 0.5346, 0.738], ["Mg", 0.0418, 0.6941, 0.9335], ["O", 0.4115, 0.8244, 0.8692], ["Mg", 0.1955, 0.2207, 0.6757], ["Mg", 0.7196, 0.1645, 0.7696], ["O", 0.1578, 0.3374, 0.9632], ["Mg", 0.7868, 0.2825, 0.659], ["O", 0.577, 0.3283, 0.8553], ["O", 0.2762, 0.7664, 0.9179], ["N", 0.102, 0.7637, 0.6382], ["O", 0.5079, 0.1273, 0.6818], ["Si", 0.943, 0.6309, 0.6522], ["Mg", 0.9778, 0.3939, 0.8902], ["Si", 0.8188, 0.4084, 0.9393], ["O", 0.7491, 0.2598, 0.9216], ["O", 0.6331, 0.5612, 0.8276], ["N", 0.9677, 0.4439, 0.9596], ["O", 0.8716, 0.2246, 0.6244], ["N", 0.8498, 0.8686, 0.7727], ["N", 0.1496, 0.7318, 0.8243], ["Si", 0.6937, 0.4582, 0.8369], ["O", 0.1573, 0.5763, 0.8777], ["Mg", 0.8626, 0.0334, 0.7981], ["Mg", 0.4658, 0.7112, 0.6532], ["N", 0.8773, 0.6605, 0.6837], ["Si", 0.7429, 0.672, 0.6637], ["Si", 0.2549, 0.7724, 0.6509], ["O", 0.433, 0.6003, 0.7874], ["Mg", 0.115, 0.9031, 0.8297], ["O", 0.9146, 0.9246, 0.9185], ["N", 0.151, 0.4911, 0.6142], ["O", 0.8684, 0.9808, 0.7221], ["Si", 0.4761, 0.2092, 0.6525], ["Si", 0.4885, 0.4465, 0.6879], ["Mg", 0.3375, 0.5222, 0.9407], ["O", 0.7217, 0.4066, 0.8057], ["O", 0.267, 0.3052, 0.8297], ["O", 0.6464, 0.0797, 0.8593], ["O", 0.8087, 0.3128, 0.7036], ["N", 0.4782, 0.9746, 0.9571], ["N", 0.0906, 0.3156, 0.6602], ["O", 0.0268, 0.7427, 0.7766], ["O", 0.3412, 0.6773, 0.9626], ["O", 0.027, 0.7858, 0.9004], ["Mg", 0.6227, 0.7411, 0.902], ["Si", 0.7981, 0.1532, 0.8407], ["O", 0.7478, 0.1299, 0.8074], ["Si", 0.0362, 0.0176, 0.7144], ["O", 0.3173, 0.2181, 0.7487], ["O", 0.5057, 0.3145, 0.9177], ["O", 0.7264, 0.8544, 0.9604], ["N", 0.2483, 0.6207, 0.6649], ["Mg", 0.3463, 0.8794, 0.8321], ["N", 0.6326, 0.2948, 0.6373], ["Si", 0.2561, 0.3074, 0.7325], ["Si", 0.9214, 0.4281, 0.7272], ["O", 0.3255, 0.1684, 0.9633], ["O", 0.4534, 0.3061, 0.7979], ["N", 0.5537, 0.884, 0.6813], ["O", 0.3107, 0.0258, 0.8386], ["O", 0.6634, 0.5906, 0.9166], ["O", 0.7646, 0.7839, 0.8731], ["O", 0.6363, 0.5161, 0.7663], ["O", 0.483, 0.0616, 0.8992], ["Mg", 0.6788, 0.0604, 0.9373], ["O", 0.0849, 0.0133, 0.6823], ["O", 0.0375, 0.9796, 0.8678], ["O", 0.6509, 0.8633, 0.6314], ["Si", 0.3052, 0.6875, 0.8909], ["O", 0.343, 0.1191, 0.6318], ["O", 0.908, 0.8268, 0.8263], ["O", 0.8675, 0.1678, 0.9617], ["Mg", 0.3884, 0.1096, 0.9301], ["Mg", 0.0188, 0.5462, 0.8428], ["Si", 0.4536, 0.8626, 0.7518], ["Si", 0.7452, 0.8721, 0.7449], ["Si", 0.004, 0.3141, 0.9496], ["O", 0.0377, 0.2356, 0.7937], ["O", 0.2997, 0.8751, 0.679], ["O", 0.4391, 0.9625, 0.7257], ["N", 0.9194, 0.3053, 0.7503], ["Mg", 0.6137, 0.2652, 0.716], ["N", 0.0755, 0.9114, 0.7343], ["Mg", 0.9079, 0.1798, 0.7104], ["O", 0.6706, 0.7188, 0.7302], ["O", 0.5984, 0.4252, 0.707], ["Si", 0.9512, 0.1707, 0.6459]]}, "definitions": "The barrier for holes is the channel's valence edge less the insulator's, and that for electrons is the insulator's conduction edge less the channel's. By our own rule, the glass's valence edge passes over one filled level for every 20 anions, which in oxides usually puts it 0.2 to 0.7 eV under the highest, and with nitrogen can put it further. Its conduction edge passes over up to as many empty levels that are spread over fewer than ten atoms.", "run_times": ["r²SCAN and HSE06 on the channel's crystal (4 atoms): 11 s on 16 vCPUs (Intel Xeon).", "melt, quench and vibrations of the glass with PET-MAD, 6 runs (129 atoms): 1,989 to 4,084 s each on 4 vCPUs (AMD EPYC).", "r²SCAN relaxation of the glass in the DFT code, 6 runs (129 atoms): 101 to 520 s each on 16 vCPUs (AMD EPYC, Intel Xeon).", "levels of the glass in the DFT code, once with HSE06 and twice with dielectric-dependent PBE0, 6 runs (129 atoms): 189 to 385 s each on 16 vCPUs (AMD EPYC, Intel Xeon).", "melt and quench of the insulator on the channel with PET-MAD, 10 runs (314 atoms): 998 to 2,123 s each on 16 vCPUs (AMD EPYC, Intel Xeon).", "r²SCAN relaxation of the stack in the DFT code, 10 runs (404 atoms): 343 to 2,618 s each on 16 vCPUs (AMD EPYC, Intel Xeon)."]}